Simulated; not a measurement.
{"formula": "LiGaRh4O8", "space_group": "F-43m", "property": "spin–orbit splittings at the band edges", "method": {"name": "r²SCAN with spin–orbit coupling", "program": "dft", "known_error": "In our tests on 11 semiconductors with no atom heavier than tellurium, r²SCAN's split-off energies were typically 5% under the measured ones (in Carrier and Wei, arXiv:cond-mat/0403409), while its gaps are usually too narrow, and its spin splittings have had only one test against measurement (Sakano et al., arXiv:1205.3005)."}, "notes": ["The bands, and so the gap, were made self-consistent with spin–orbit coupling, with no atom moved.", "The remaining notes are on the crystal's structure and ground state.", "In our tests on compounds of Rh, Ir, Pd, Pt or Au with oxygen or a halogen, the gap in r²SCAN was typically 30 to 50% narrower than HSE06's, which may itself be too wide."], "structure": {"cell": {"a": 8.472}, "sites": [["Li", "4a", 0, 0, 0], ["Ga", "4c", 0.25, 0.25, 0.25], ["Rh", "16e", 0.6269, 0.6269, 0.6269], ["O", "16e", 0.3792, 0.3792, 0.3792], ["O", "16e", 0.8637, 0.8637, 0.8637]], "relaxed_in": "r²SCAN", "starting_structure": "a calculated one from the Materials Cloud three-dimensional crystals database, as copied in the data set Massive Atomic Diversity"}, "values": {"r²SCAN_gap_without_the_coupling_eV": 1.22, "r²SCAN_gap_with_the_coupling_eV": 1.2, "valence_top_at": "X", "conduction_bottom_at": "X", "valence_spin_splitting_meV": 0, "valence_spin_splitting_coefficient_α_eV_Å": "under 0.05", "conduction_spin_splitting_meV": 0, "conduction_spin_splitting_coefficient_α_eV_Å": "under 0.05"}, "ground_state": {"method": "r²SCAN", "program": "dft", "energy_above_hull_meV_per_atom": 11, "magnetic_order": "none"}, "notes_on_the_results": {"notes": ["Without the coupling, neither edge is a threefold level that lies clear of the other bands, so no split-off energy is given.", "Spins at the valence edge: the band's two branches lie within 1 meV of each other. Near X they have no splitting that is linear in k, or one with a coefficient under 0.05 eV Å. The fit gives about 0.010, which is too small to be resolved here.", "Spins at the conduction edge: the band's two branches lie within 1 meV of each other. Near X they have no splitting that is linear in k, or one with a coefficient under 0.05 eV Å."]}, "run_times": {"this_property": ["r²SCAN+SOC single point with band energies (14 atoms, 4×4×4 k-mesh, with a search for the band edges over many further k-points): 18 s on 16 vCPUs (AMD EPYC)."]}}